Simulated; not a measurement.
{"formula": "K4MnCl6", "space_group": "Im-3m", "property": "effective masses", "method": {"name": "r²SCAN+U+rVV10 without spin–orbit coupling or phonons, as the bare bands' conductivity masses, averaged over each edge's carriers at 300 K", "program": "The DFT code and BoltzTraP2 26.3.1", "known_error": "We have no test on magnets, whose masses depend strongly on the functional and the U."}, "notes": ["The distance to the next band is the least at one k-point, among the states within 0.1 eV of the edge.", "The masses are averaged over magnetic domains.", "The moments are held in their order, which a real crystal may have lost at 300 K. Another order, even of nearly the same energy, can halve or double a heavy mass.", "These masses can depend strongly on the U, and with the same U two codes differed by a quarter in one of our tests. Real carriers in such a crystal may hop as small polarons, which are left out.", "The remaining notes are on the crystal's structure and ground state.", "A real form can lie above another if it is made at high pressure or temperature. DFT can also misrank two forms, as r²SCAN puts rutile above anatase, and hcp Co above bcc.", "In our tests on five chlorides and bromides, the gap in r²SCAN with a U was up to 1.5 eV too narrow.", "r²SCAN+U+rVV10 can choose the wrong magnetic order, or give one to a crystal that really has none."], "caution": "The crystal's structure or ground state is in some doubt; see the notes after the results.", "values": {"electron_mass_mₑ": 0.49, "electron_density_of_states_mass_mₑ": 0.48, "effective_density_of_conduction_states_at_300_K_per_cm3": 8.3e+18, "distance_to_the_next_conduction_band_of_its_spin_eV": 0.4, "hole_mass_mₑ": 2.0, "hole_density_of_states_mass_mₑ": 6.9, "effective_density_of_valence_states_at_300_K_per_cm3": 4.5e+20, "distance_to_the_next_valence_band_of_its_spin_eV": 0.07}, "structure": {"cell": {"a": 8.789}, "sites": [["K", "8c", 0.25, 0.25, 0.25], ["Mn", "2a", 0, 0, 0], ["Cl", "12e", 0.2915, 0, 0]], "relaxed_in": "r²SCAN+U+rVV10 (U = 1.7 eV on Mn)", "starting_structure": "a calculated one from the Materials Project"}, "ground_state": {"method": "r²SCAN+U+rVV10", "program": "dft", "energy_above_hull_meV_per_atom": 65, "magnetic_order": "antiferromagnetic"}, "notes_on_the_results": {"notes": ["The magnetic cell is twice as large as the crystal's primitive cell. That folds the bands, so the next band can be the same one, brought from another wavevector.", "The remaining notes are on the crystal's structure and ground state.", "The crystal lies 65 meV per atom above another structure of this formula, one built by analogy with a form of K₄MnBr₆, in space group R-3c.", "The spins lie 7.6 Å or more apart and hardly couple, so they would be paramagnetic at all but the lowest temperatures."]}, "run_times": {"this_property": ["r²SCAN+U+rVV10 single point with band energies, 6 runs (22 atoms, 108 k-points, spin-polarised): from 25 s (bands at 1 k-point) to 1.7 min (bands at 320 k-points) on 16 vCPUs (AMD EPYC), summing to 6.8 min.", "BoltzTraP2, band interpolation and Boltzmann transport (22 atoms, 8 bands, 395 irreducible k-points): 4 s on 4 vCPUs (AMD EPYC).", "Together these used 1.8 vCPU-hours."]}}